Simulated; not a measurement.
{"formula": "KLiPbF4", "space_group": "P2_1/m", "property": "relaxed structure and formation energy", "method": {"name": "r²SCAN", "program": "dft", "known_error": "On oxides and halides in our tests, it missed measured formation enthalpies by 0.07 eV per atom and volumes by 1% on average. Its competing phases and elements may have used any of our builds. Put on one zero, their energies agreed within 0.13 meV per atom in nine of ten, but about one magnetic run in fifty ended in another state."}, "notes": ["A learned potential took the relaxation's first steps, and DFT finished it. No distortion of lower symmetry was looked for, except any that an order of spins or orbitals brings, so the crystal may be unstable against one.", "The values with spin–orbit coupling rest on a further run, with no atom moved. All the others leave it out. In our tests on four compounds of Pb, formation energies lay 0.12 eV per atom below measured enthalpies on average without the coupling, and 0.03 below with it.", "The hull is built from a list of measured and predicted phases of these elements, in the same method. Most of those were relaxed by a learned potential and then loosely by DFT, which in a few left the potential's cell as it was.", "Without spin–orbit coupling, which lowers free atoms of Tl, Pb, Bi and Po, the cohesive energy is too high.", "A label such as F1 counts that element's sites, in the structure's order.", "The formation energy is relative to bcc K, bcc Li, fcc Pb and F₂ molecules.", "Our list of phases has no other structure of this formula, so none was compared.", "Without spin–orbit coupling, the gap in r²SCAN of a halide of Tl or Pb is typically about 10% too narrow.", "With spin–orbit coupling a gap in r²SCAN is usually too narrow, so it needn't be nearer the real one than the gap without."], "structure": {"cell": {"a": 5.818, "b": 5.633, "c": 7.275, "beta": 108.86}, "sites": [["K", "2e", 0.2147, 0.25, 0.4354], ["Li", "2e", 0.7315, 0.25, 0.797], ["Pb", "2e", 0.2791, 0.25, 0.9548], ["F", "2e", 0.9255, 0.25, 0.0579], ["F", "2e", 0.9344, 0.25, 0.6557], ["F", "4f", 0.476, 0.5046, 0.2308]], "relaxed_in": "r²SCAN", "before_relaxation": {"source": "a calculated one from the Alexandria database", "space_group": "P2_1/m", "cell": {"a": 5.953, "b": 5.85, "c": 7.373, "beta": 108.94}, "sites": [["K", "2e", 0.2131, 0.25, 0.436], ["Li", "2e", 0.7395, 0.25, 0.8026], ["Pb", "2e", 0.2832, 0.25, 0.9576], ["F", "2e", 0.9413, 0.25, 0.0625], ["F", "2e", 0.9429, 0.25, 0.6591], ["F", "4f", 0.47, 0.5074, 0.2254]]}}, "values": {"formation_energy_eV_per_atom": -2.783, "energy_above_hull_meV_per_atom": 62, "cohesive_energy_eV_per_atom": 4.03, "band_gap_eV": 4.87, "gap_is_direct": false, "least_direct_gap_eV": 4.88, "density_g_per_cm3": 4.85, "volume_Å3_per_atom": 16.12, "magnetic_order": "none", "formation_energy_with_spin_orbit_eV_per_atom": -2.73, "band_gap_with_spin_orbit_eV": 4.47, "least_direct_gap_with_spin_orbit_eV": 4.48, "dimensions_of_bonding": 3, "is_polar": false, "nearest_neighbours_Å": {"Li–F": 1.8, "Pb–F": 2.41, "K–F": 2.63}, "neighbours": {"K": "8 F at 2.63 to 2.96 Å", "Li": "4 F (3 at 1.80 and 1 at 1.87 Å) [LiF₄ tetrahedron, angles 100 to 118°]", "Pb": "6 F at 2.41 to 2.65 Å [distorted PbF₆ trigonal prism; 2 more F at 3.05 Å]", "F1": "1 Li at 1.87 Å, 1 Pb at 2.41 Å and 1 K at 2.72 Å", "F2": "1 Li at 1.80 Å, 1 Pb at 2.44 Å and 3 K (1 at 2.63 and 2 at 2.96 Å)", "F3": "1 Li at 1.80 Å, 2 Pb at 2.43 and 2.65 Å and 2 K at 2.84 and 2.87 Å"}, "shortest_distances_of_other_pairs_Å": {"Li–Pb": 3.02, "K–Li": 3.29, "K–Pb": 3.64, "Pb–Pb": 3.73}, "lowest_mixture_of_other_formulas": [{"formula": "KPbF3", "space_group": "R-3", "share_of_atoms": 0.714, "formation_energy_eV_per_atom": -2.714, "structure_is_from": "our own calculations"}, {"formula": "LiF", "space_group": "Fm-3m", "share_of_atoms": 0.286, "formation_energy_eV_per_atom": -3.171, "structure_is_from": "the Materials Project"}], "energy_above_that_mixture_meV_per_atom": 62}, "notes_on_the_results": {"notes": ["Through its 4 F, Li shares edges with 2 Pb, and corners with 2 Pb. Through its 6 F, Pb shares edges with 2 Li and 2 Pb, and corners with 2 Li. That count leaves out K.", "No moments survive from a start with parallel spins.", "The band gap is indirect, from the zone-boundary point k = (0.5, 0.5, 0) to a point near k = (0.5, 0.35, −0.01). At their nearest, the two edges' k-points lie 0.16 Å⁻¹ apart. The least direct gap lies at a point near k = (0.5, 0.37, 0). Here k is in the reciprocal axes of the conventional cell."]}, "run_times": {"relaxation_and_ground_state": ["The learned potential PET-MAD, first guess at the structure, which DFT may not use (14 atoms): 13 s on 4 vCPUs (AMD EPYC).", "r²SCAN single point, 3 runs (14 atoms): from 8 s (24 k-points) to 22 s (180 k-points) on 4 vCPUs (Intel Xeon), summing to 52 s.", "r²SCAN relaxation (14 atoms, 40 k-points, 6 steps): 21 s on 4 vCPUs (Intel Xeon).", "r²SCAN single point with band energies, 3 runs (14 atoms, 40 k-points): from 11 s (bands at 115 k-points) to 11 s (bands at 61 k-points) on 16 vCPUs (Intel Xeon), summing to 33 s.", "r²SCAN+SOC single point with band energies, 2 runs (14 atoms, 24 k-points): 7 s (with a search for the band edges over many further k-points) and 9 s (bands at 17 k-points) on 16 vCPUs (Intel Xeon).", "Together these used 19 vCPU-minutes."]}}